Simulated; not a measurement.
{"formula": "AgTeSe2", "space_group": "I4/mmm", "property": "Bader charges", "method": {"name": "r²SCAN, with Bader's analysis of the density", "program": "our DFT code", "known_error": "In our tests on over 100 crystals, our DFT code's and VASP's mean charges of an element differed by 0.01 e in the median, and by about 0.3 e at most, in perchlorates, where our DFT code's match a calculation with all the electrons."}, "notes": ["A Bader charge is not an oxidation state: in a salt it's usually smaller, and in an alloy it also counts how the atoms share the space.", "Our own script averages the atoms' charges, and gives any maximum of the density on a bond between two like atoms of a non-metal or metalloid to those atoms.", "Electrons between the atoms, as in an electride, count as an atom's unless the density has a maximum there.", "The values leave out spin–orbit coupling."], "caution": "The crystal's structure or ground state is in some doubt; see the notes after the results.", "structure": {"cell": {"a": 5.773, "c": 5.65}, "sites": [["Ag", "2a", 0, 0, 0], ["Te", "2b", 0, 0, 0.5], ["Se", "4c", 0, 0.5, 0]], "relaxed_in": "r²SCAN", "starting_structure": "a calculated one from the Alexandria database"}, "values": {"mean_charges_e": {"Ag": 0.32, "Te": 0.26, "Se": -0.29}, "mean_basin_volumes_Å3": {"Ag": 19.5, "Te": 26.8, "Se": 24.0}}, "ground_state": {"method": "r²SCAN", "program": "our DFT code", "energy_above_hull_meV_per_atom": 68, "magnetic_order": "none"}, "notes_on_the_results": {"notes": ["The remaining notes are on the crystal's structure and ground state.", "Another structure of this formula, one from Alexandria in space group P4/mmm, lies 18 meV per atom below the crystal."]}, "run_times": {"this_property": ["Our DFT code, r²SCAN single point with Bader charges (4 atoms, 2,304 k-points): 30 s on 4 vCPUs (Intel Xeon)."]}}